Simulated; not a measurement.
{"formula": "RbScCr2O8", "space_group": "P-3m1", "property": "infrared spectrum", "method": {"name": "r²SCAN, from the harmonic vibrations at Γ and the Born charges", "program": "dft", "known_error": "In our tests of r²SCAN on 200 measured infrared and Raman lines of 41 crystals, half of the frequencies were within 1.6% and nine in ten within 7%, soft ones worst, but no intensity was compared with a measurement."}, "notes": ["By symmetry, the optical modes are 4A1g + 5Eg, seen in Raman spectra alone; 5A2u + 6Eu, seen in infrared spectra alone; and A1u + A2g, seen in neither.", "Only a few kinds of bond are examined in naming a mode's motion, so it may also stretch others.", "The lines are at their harmonic, transverse frequencies, and a negative one is imaginary. Stability away from Γ wasn't calculated. Intensities are areas, averaged over directions and for a mole of the formula as it's written. A relative one has the largest as 100, and is null where symmetry forbids the line. Brackets give the direction of the field that is absorbed. Only the main shares of the kinetic energy are given.", "The remaining notes are on the crystal's structure and ground state.", "In a chromate or an alkali metal's vanadate, the gap in r²SCAN can be too wide, as four were by 15 to 23% in our tests."], "caution": "Some of these results are doubtful; see the notes after them.", "structure": {"cell": {"a": 5.569, "c": 7.638}, "sites": [["Rb", "1a", 0, 0, 0], ["Sc", "1b", 0, 0, 0.5], ["Cr", "2d", "1/3", "2/3", 0.2643], ["O", "2d", "1/3", "2/3", 0.0555], ["O", "6i", 0.1713, 0.8287, 0.3342]], "relaxed_in": "r²SCAN", "starting_structure": "a calculated one from the Materials Cloud three-dimensional crystals database, as copied in the data set Massive Atomic Diversity"}, "values": {"infrared_active_lines": 11, "strongest_line_cm-1": 866, "its_intensity_km_per_mol": 6905, "total_intensity_km_per_mol": 12126, "highest_polar_longitudinal_frequency_cm-1": 1045, "lines": [{"frequency_cm-1": -25, "symmetry": "A2g", "relative_intensity": null, "raman_active": false, "kinetic_energy": "O 100%", "motion": "turns CrO₄ groups"}, {"frequency_cm-1": 55, "symmetry": "Eg", "relative_intensity": null, "raman_active": true, "kinetic_energy": "O 86%", "motion": "turns CrO₄ groups"}, {"frequency_cm-1": 60, "symmetry": "Eu (⊥ c)", "relative_intensity": 0, "raman_active": false, "kinetic_energy": "Rb 75%"}, {"frequency_cm-1": 89, "symmetry": "A1u", "relative_intensity": null, "raman_active": false, "kinetic_energy": "O 100%", "motion": "turns CrO₄ groups"}, {"frequency_cm-1": 108, "symmetry": "A2u (∥ c)", "relative_intensity": 0, "raman_active": false, "kinetic_energy": "Rb 76%"}, {"frequency_cm-1": 121, "symmetry": "Eu (⊥ c)", "relative_intensity": 2, "raman_active": false, "kinetic_energy": "O 95%", "motion": "turns CrO₄ groups"}, {"frequency_cm-1": 163, "symmetry": "Eg", "relative_intensity": null, "raman_active": true, "kinetic_energy": "O 76%, Cr 24%", "motion": "shifts CrO₄ groups"}, {"frequency_cm-1": 187, "symmetry": "A1g", "relative_intensity": null, "raman_active": true, "kinetic_energy": "Cr 55%, O 45%", "motion": "shifts CrO₄ groups"}, {"frequency_cm-1": 249, "symmetry": "Eu (⊥ c)", "relative_intensity": 32, "raman_active": false, "kinetic_energy": "Sc 74%, O 25%"}, {"frequency_cm-1": 331, "symmetry": "A2u (∥ c)", "relative_intensity": 4, "raman_active": false, "kinetic_energy": "Sc 63%, Cr 20%, O 17%"}, {"frequency_cm-1": 334, "symmetry": "Eu (⊥ c)", "relative_intensity": 1, "raman_active": false, "kinetic_energy": "O 97%", "motion": "bends CrO₄ groups"}, {"frequency_cm-1": 358, "symmetry": "Eg", "relative_intensity": null, "raman_active": true, "kinetic_energy": "O 99%", "motion": "bends CrO₄ groups"}, {"frequency_cm-1": 398, "symmetry": "A1g", "relative_intensity": null, "raman_active": true, "kinetic_energy": "O 87%", "motion": "bends CrO₄ groups"}, {"frequency_cm-1": 402, "symmetry": "A2u (∥ c)", "relative_intensity": 4, "raman_active": false, "kinetic_energy": "O 69%, Sc 22%", "motion": "bends CrO₄ groups"}, {"frequency_cm-1": 420, "symmetry": "Eg", "relative_intensity": null, "raman_active": true, "kinetic_energy": "O 73%, Cr 27%", "motion": "bends CrO₄ groups"}, {"frequency_cm-1": 425, "symmetry": "Eu (⊥ c)", "relative_intensity": 5, "raman_active": false, "kinetic_energy": "O 71%, Cr 24%", "motion": "bends CrO₄ groups"}, {"frequency_cm-1": 858, "symmetry": "Eg", "relative_intensity": null, "raman_active": true, "kinetic_energy": "O 67%, Cr 33%", "motion": "stretches Cr–O antisymmetrically"}, {"frequency_cm-1": 866, "symmetry": "Eu (⊥ c)", "relative_intensity": 100, "raman_active": false, "kinetic_energy": "O 64%, Cr 35%", "motion": "stretches Cr–O antisymmetrically"}, {"frequency_cm-1": 942, "symmetry": "A2u (∥ c)", "relative_intensity": 18, "raman_active": false, "kinetic_energy": "O 88%", "motion": "stretches Cr–O"}, {"frequency_cm-1": 981, "symmetry": "A1g", "relative_intensity": null, "raman_active": true, "kinetic_energy": "O 100%", "motion": "stretches Cr–O symmetrically"}, {"frequency_cm-1": 997, "symmetry": "A2u (∥ c)", "relative_intensity": 8, "raman_active": false, "kinetic_energy": "O 78%, Cr 21%", "motion": "stretches Cr–O"}, {"frequency_cm-1": 1039, "symmetry": "A1g", "relative_intensity": null, "raman_active": true, "kinetic_energy": "O 69%, Cr 31%", "motion": "stretches Cr–O antisymmetrically"}]}, "ground_state": {"method": "r²SCAN", "program": "dft", "energy_above_hull_meV_per_atom": 0, "magnetic_order": "none"}, "notes_on_the_results": {"notes": ["The Born charges, as means over directions and each element's atoms, are 1.28 for Rb, 5.52 for Sc, 3.59 for Cr and −1.75 for O. A line's dipole needn't follow from the mean Born charges, since their principal values run from −4.52 to −0.46 for O.", "The lowest vibration at Γ, at 25i cm⁻¹, is too near zero to tell whether the crystal would distort."]}, "run_times": {"this_property": ["r²SCAN DFPT Γ-point phonons, permittivity and Born charges with their ground state (12 atoms, 100 k-points, further k-points of its own for the field's response): 32 s on 16 vCPUs (Intel Xeon)."]}}